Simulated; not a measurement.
{"formula": "RbUOsO6", "space_group": "Imma", "property": "Bader charges", "method": {"name": "r²SCAN, with Bader's analysis of the density", "program": "our DFT code", "known_error": "In our tests on over 100 crystals, our DFT code's and VASP's mean charges of an element differed by 0.01 e in the median, and by about 0.3 e at most, in perchlorates, where our DFT code's match a calculation with all the electrons."}, "notes": ["Sites are numbered by element in the order of the structure's list, and are given only where an element's atoms differ by 0.05 e or more.", "A Bader charge is not an oxidation state: in a salt it's usually smaller, and in an alloy it also counts how the atoms share the space.", "Our own script averages the atoms' charges, and gives any maximum of the density on a bond between two like atoms of a non-metal or metalloid to those atoms.", "The values leave out spin–orbit coupling.", "The remaining notes are on the crystal's structure and ground state.", "The ground state's two gaps alone don't show whether spin–orbit coupling has inverted the bands.", "With spin–orbit coupling a gap in r²SCAN is usually too narrow, unless the bands are inverted, so it needn't be nearer the real one than the gap without.", "The magnetic orders were compared without spin–orbit coupling, which is strong on Os, and can change which is lowest.", "r²SCAN can choose the wrong magnetic order, or give one to a crystal that really has none."], "caution": "The crystal's structure or ground state is in some doubt; see the notes after the results.", "values": {"mean_charges_e": {"Rb": 0.92, "U": 3.0, "Os": 2.47, "O": -1.07}, "charges_of_unlike_sites_e": {"O1": -1.0, "O2": -1.13, "O3": -1.07}, "mean_basin_volumes_Å3": {"Rb": 30.6, "U": 14.4, "Os": 10.5, "O": 15.5}}, "structure": {"cell": {"a": 7.28, "b": 7.826, "c": 10.552}, "sites": [["Rb", "4e", 0, 0.25, 0.595], ["U", "4a", 0, 0, 0], ["Os", "4c", 0.25, 0.25, 0.25], ["O", "4e", 0, 0.25, 0.2934], ["O", "4e", 0, 0.25, 0.9225], ["O", "16j", 0.2063, 0.0736, 0.1229]], "relaxed_in": "r²SCAN", "starting_structure": "a calculated one from the Alexandria database"}, "ground_state": {"method": "r²SCAN", "program": "our DFT code", "energy_above_hull_meV_per_atom": 8, "magnetic_order": "antiferromagnetic"}, "notes_on_the_results": {"notes": ["The remaining notes are on the crystal's structure and ground state.", "Without a U, the gap in r²SCAN of a compound with moments on an open d shell can be several times too narrow."]}, "run_times": {"this_property": ["Our DFT code, r²SCAN single point with Bader charges (18 atoms, 5×5×5 k-mesh, spin-polarised): 42 s on 16 vCPUs (Intel Xeon)."]}}